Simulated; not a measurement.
{"material": "InP/Hg₀.₂₅Cd₀.₇₅S₀.₉₃₇₅Se₀.₀₆₂₅ on InP(110)", "family": "junctions between semiconductors of different families", "design": {"substrate": "InP", "face": "110", "first": "InP", "second": "Hg0.25Cd0.75S0.9375Se0.0625"}, "junction": "InP/Hg₀.₂₅Cd₀.₇₅S₀.₉₃₇₅Se₀.₀₆₂₅ on InP(110)", "substrate": "InP", "face": "110", "method": "VASP. Each layer is strained to the substrate's lattice and relaxed in r²SCAN+rVV10. Its band edges are HSE06's, plus the shift that spin–orbit coupling gives the valence edge in r²SCAN. A superlattice of the two, relaxed in r²SCAN, lines them up. An alloy's conduction edge is the centre of its lowest unfolded valley. Its valence edge comes from the centre of its cell's three top levels, split again by the standard three-band formula, with its parents' calculated splitting under this strain and the cell's own strength of spin–orbit coupling.", "check_against_measurements": {"summary": "Against 14 measured junctions between families, the barrier for holes missed by 0.38 eV on average and by up to 0.75. Ten have germanium or its tin alloy as one side, six of them from one laboratory, and all ten steps came out too large in size. Only two join a III–V to a II–VI, and both came out about 0.2 eV too small. The other two, with silicon and copper chloride, came out 0.6 eV too small, and silicon-rich layers were left out of these rules after that was seen. Ten were measured on (001), where the offset depends on the interface's make-up, and all were calculated on (110). Barriers for electrons missed by 0.34 on average, their changes were no better than predicting none, and the gaps weren't scored.", "properties": {"barrier for holes": {"bar": "missed, with values 0.38 eV off on average against a bar of 0.34, though its error in a change is 0.17 where predicting no change has 0.49", "least_change_taken_as_resolved": "0.65 eV"}}, "failed": {"barrier for electrons": "an error in a change of 0.34 eV, against a bar of 0.17 and 0.33 for predicting no change"}}, "limits": "The atoms are at rest and the interfaces abrupt. Each layer is taken as coherent and uniform, whether or not it could be grown so. This method's gaps are mostly too small, by up to about 0.3 eV in cubic III–V compounds, 0.5 in cubic II–VI ones and 0.9 in ZnO, so it can close a narrow gap that is really open. Real interfaces between families mix and dope each other, which is left out. Against the centre of the top levels in cells of 256 atoms, in r²SCAN without spin–orbit coupling, an alloy's valence edge was mostly within 0.04 eV, but up to 0.12 too low in alloys of very unlike anions, whose highest, partly localised level lay up to 0.18 above it. The small cell also mixes the valleys, so the conduction edge can lie 0.3 eV above the cell's lowest level, and is then uncertain by about 0.1.", "definition": "A barrier is the step in energy that a carrier meets in passing from the first layer into the second, as the mean of the superlattice's two interfaces. For electrons it is the second layer's conduction edge less the first's, and for holes the first layer's valence edge less the second's.", "barriers_eV": {"HSE06": {"electrons": -0.428, "holes": 0.585}, "HSE06 with spin–orbit coupling": {"electrons": -0.428, "holes": 0.598}}, "alignment_as_calculated": "of type II, with electrons in the second layer and holes in the first, whose edges lie 0.96 eV apart, though its smaller barrier is near enough to zero for the method's error to change the type", "first_layer": {"material": "InP", "cell": "four atoms", "unstrained_a_by_Vegards_law_A": 5.885, "mean_strain_in_plane_percent": 0.0, "strain_along_growth_axis_percent": -0.0, "mean_tensile_stress_in_plane_GPa": -0.0, "mean_bond_lengths_A": {"In–P": 2.548}, "band_gap_eV": {"HSE06": 1.411, "HSE06 with spin–orbit coupling": 1.384}, "HSE06_valleys_above_conduction_edge_eV": {"Γ": [0.0], "L": [0.81, 0.81, 0.81, 0.81], "X": [0.97, 0.97, 0.97], "Δ": [1.04, 1.04, 1.04]}, "r2SCAN_splitting_of_top_two_valence_bands_eV": 0.0, "structure_before_relaxing": {"cell_A": [[4.161, 0.0, 0.0], [0.0, 5.885, 0.0], [0.0, 0.0, 4.161]], "symbols": ["In", "P", "In", "P"], "positions_A": [[0.0, 0.0, 1.04], [0.0, 1.471, 3.121], [2.081, 2.942, 3.121], [2.081, 4.414, 1.04]]}, "structure_after_relaxing": {"cell_A": [[4.161, 0.0, 0.0], [0.0, 5.885, 0.0], [0.0, 0.0, 4.161]], "symbols": ["In", "P", "In", "P"], "positions_A": [[0.0, 0.0, 1.04], [0.0, 1.471, 3.121], [2.081, 2.942, 3.121], [2.081, 4.414, 1.04]]}}, "second_layer": {"material": "Hg0.25Cd0.75S0.9375Se0.0625", "cell": "one special quasirandom structure of 32 atoms", "unstrained_a_by_Vegards_law_A": 5.89, "mean_strain_in_plane_percent": -0.08, "strain_along_growth_axis_percent": 0.05, "mean_tensile_stress_in_plane_GPa": -0.1, "mean_bond_lengths_A": {"Cd–S": 2.539, "Cd–Se": 2.627, "Hg–S": 2.561, "Hg–Se": 2.645}, "band_gap_eV": {"HSE06": 1.568, "HSE06 with spin–orbit coupling": 1.554}, "HSE06_valleys_above_conduction_edge_eV": {"Γ": [0.0], "L": [1.96, 1.96, 1.95, 1.94], "X": [2.74, 2.74, 2.74], "Δ": [2.81, 2.81, 2.79]}, "splitting_of_top_two_valence_bands_from_its_parents_under_this_strain_eV": 0.004, "small_cells_own_highest_level_above_the_valence_edge_eV": 0.007, "structure_before_relaxing": {"cell_A": [[8.323, 0.0, 0.0], [0.0, 11.77, 0.0], [0.0, 0.0, 8.334]], "symbols": ["Hg", "S", "Cd", "S", "Cd", "Se", "Cd", "S", "Hg", "S", "Hg", "S", "Cd", "S", "Cd", "S", "Hg", "S", "Cd", "S", "Cd", "S", "Cd", "S", "Cd", "S", "Cd", "S", "Cd", "S", "Cd", "S"], "positions_A": [[0.0, 0.0, 1.042], [0.0, 1.471, 3.125], [2.081, 2.942, 3.125], [2.081, 4.414, 1.042], [0.0, 0.0, 5.209], [0.0, 1.471, 7.292], [2.081, 2.942, 7.292], [2.081, 4.414, 5.209], [0.0, 5.885, 1.042], [0.0, 7.356, 3.125], [2.081, 8.828, 3.125], [2.081, 10.299, 1.042], [0.0, 5.885, 5.209], [0.0, 7.356, 7.292], [2.081, 8.828, 7.292], [2.081, 10.299, 5.209], [4.161, 0.0, 1.042], [4.161, 1.471, 3.125], [6.242, 2.942, 3.125], [6.242, 4.414, 1.042], [4.161, 0.0, 5.209], [4.161, 1.471, 7.292], [6.242, 2.942, 7.292], [6.242, 4.414, 5.209], [4.161, 5.885, 1.042], [4.161, 7.356, 3.125], [6.242, 8.828, 3.125], [6.242, 10.299, 1.042], [4.161, 5.885, 5.209], [4.161, 7.356, 7.292], [6.242, 8.828, 7.292], [6.242, 10.299, 5.209]]}, "structure_after_relaxing": {"cell_A": [[8.323, 0.0, 0.0], [0.0, 11.77, 0.0], [0.0, 0.0, 8.334]], "symbols": ["Hg", "S", "Cd", "S", "Cd", "Se", "Cd", "S", "Hg", "S", "Hg", "S", "Cd", "S", "Cd", "S", "Hg", "S", "Cd", "S", "Cd", "S", "Cd", "S", "Cd", "S", "Cd", "S", "Cd", "S", "Cd", "S"], "positions_A": [[-0.004, -0.043, 1.094], [-0.0, 1.491, 3.141], [2.083, 2.947, 3.129], [2.104, 4.422, 1.056], [-0.004, -0.06, 5.145], [0.0, 1.488, 7.271], [2.142, 3.006, 7.288], [2.09, 4.437, 5.193], [-0.003, 5.883, 1.036], [-0.015, 7.348, 3.14], [2.09, 8.805, 3.139], [2.094, 10.266, 1.041], [0.001, 5.88, 5.213], [-0.001, 7.364, 7.275], [2.084, 8.815, 7.289], [2.096, 10.292, 5.221], [4.164, 0.007, 1.044], [4.161, 1.482, 3.142], [6.239, 2.947, 3.13], [6.215, 4.418, 1.056], [4.166, -0.003, 5.205], [4.162, 1.477, 7.274], [6.18, 3.005, 7.288], [6.234, 4.435, 5.194], [4.16, 5.907, 1.043], [4.181, 7.339, 3.128], [6.236, 8.815, 3.132], [6.227, 10.254, 1.048], [4.162, 5.9, 5.209], [4.162, 7.354, 7.291], [6.238, 8.821, 7.284], [6.227, 10.279, 5.201]]}}, "superlattice_before_relaxing": {"cell_A": [[8.323, 0.0, 0.0], [0.0, 11.77, 0.0], [0.0, 0.0, 33.313]], "symbols": ["In", "P", "In", "P", "In", "P", "In", "P", "In", "P", "In", "P", "In", "P", "In", "P", "In", "P", "In", "P", "In", "P", "In", "P", "In", "P", "In", "P", "In", "P", "In", "P", "In", "P", "In", "P", "In", "P", "In", "P", "In", "P", "In", "P", "In", "P", "In", "P", "In", "P", "In", "P", "In", "P", "In", "P", "In", "P", "In", "P", "In", "P", "In", "P", "Hg", "S", "Cd", "S", "Cd", "Se", "Cd", "S", "Hg", "S", "Hg", "S", "Cd", "S", "Cd", "S", "Hg", "S", "Cd", "S", "Cd", "S", "Cd", "S", "Cd", "S", "Cd", "S", "Cd", "S", "Cd", "S", "Hg", "S", "Cd", "S", "Cd", "Se", "Cd", "S", "Hg", "S", "Hg", "S", "Cd", "S", "Cd", "S", "Hg", "S", "Cd", "S", "Cd", "S", "Cd", "S", "Cd", "S", "Cd", "S", "Cd", "S", "Cd", "S"], "positions_A": [[0.0, 0.0, 1.04], [0.0, 1.471, 3.121], [2.081, 2.942, 3.121], [2.081, 4.414, 1.04], [0.0, 0.0, 5.202], [0.0, 1.471, 7.282], [2.081, 2.942, 7.282], [2.081, 4.414, 5.202], [0.0, 0.0, 9.363], [0.0, 1.471, 11.444], [2.081, 2.942, 11.444], [2.081, 4.414, 9.363], [0.0, 0.0, 13.524], [0.0, 1.471, 15.605], [2.081, 2.942, 15.605], [2.081, 4.414, 13.524], [0.0, 5.885, 1.04], [0.0, 7.356, 3.121], [2.081, 8.828, 3.121], [2.081, 10.299, 1.04], [0.0, 5.885, 5.202], [0.0, 7.356, 7.282], [2.081, 8.828, 7.282], [2.081, 10.299, 5.202], [0.0, 5.885, 9.363], [0.0, 7.356, 11.444], [2.081, 8.828, 11.444], [2.081, 10.299, 9.363], [0.0, 5.885, 13.524], [0.0, 7.356, 15.605], [2.081, 8.828, 15.605], [2.081, 10.299, 13.524], [4.161, 0.0, 1.04], [4.161, 1.471, 3.121], [6.242, 2.942, 3.121], [6.242, 4.414, 1.04], [4.161, 0.0, 5.202], [4.161, 1.471, 7.282], [6.242, 2.942, 7.282], [6.242, 4.414, 5.202], [4.161, 0.0, 9.363], [4.161, 1.471, 11.444], [6.242, 2.942, 11.444], [6.242, 4.414, 9.363], [4.161, 0.0, 13.524], [4.161, 1.471, 15.605], [6.242, 2.942, 15.605], [6.242, 4.414, 13.524], [4.161, 5.885, 1.04], [4.161, 7.356, 3.121], [6.242, 8.828, 3.121], [6.242, 10.299, 1.04], [4.161, 5.885, 5.202], [4.161, 7.356, 7.282], [6.242, 8.828, 7.282], [6.242, 10.299, 5.202], [4.161, 5.885, 9.363], [4.161, 7.356, 11.444], [6.242, 8.828, 11.444], [6.242, 10.299, 9.363], [4.161, 5.885, 13.524], [4.161, 7.356, 15.605], [6.242, 8.828, 15.605], [6.242, 10.299, 13.524], [8.319, 11.727, 17.739], [8.322, 1.491, 19.786], [2.083, 2.947, 19.774], [2.104, 4.422, 17.702], [8.319, 11.71, 21.79], [0.0, 1.488, 23.916], [2.142, 3.006, 23.933], [2.09, 4.437, 21.839], [8.32, 5.883, 17.682], [8.308, 7.348, 19.786], [2.09, 8.805, 19.784], [2.094, 10.266, 17.686], [0.001, 5.88, 21.858], [8.322, 7.364, 23.921], [2.084, 8.815, 23.934], [2.096, 10.292, 21.867], [4.164, 0.007, 17.689], [4.161, 1.482, 19.787], [6.239, 2.947, 19.775], [6.215, 4.418, 17.701], [4.166, 11.767, 21.85], [4.162, 1.477, 23.92], [6.18, 3.005, 23.933], [6.234, 4.435, 21.839], [4.16, 5.907, 17.688], [4.181, 7.339, 19.773], [6.236, 8.815, 19.777], [6.227, 10.254, 17.693], [4.162, 5.9, 21.854], [4.162, 7.354, 23.936], [6.238, 8.821, 23.929], [6.227, 10.279, 21.847], [8.319, 11.727, 26.073], [8.322, 1.491, 28.12], [2.083, 2.947, 28.108], [2.104, 4.422, 26.036], [8.319, 11.71, 30.124], [0.0, 1.488, 32.25], [2.142, 3.006, 32.267], [2.09, 4.437, 30.172], [8.32, 5.883, 26.015], [8.308, 7.348, 28.119], [2.09, 8.805, 28.118], [2.094, 10.266, 26.02], [0.001, 5.88, 30.192], [8.322, 7.364, 32.254], [2.084, 8.815, 32.268], [2.096, 10.292, 30.2], [4.164, 0.007, 26.023], [4.161, 1.482, 28.121], [6.239, 2.947, 28.109], [6.215, 4.418, 26.035], [4.166, 11.767, 30.184], [4.162, 1.477, 32.253], [6.18, 3.005, 32.267], [6.234, 4.435, 30.173], [4.16, 5.907, 26.022], [4.181, 7.339, 28.107], [6.236, 8.815, 28.111], [6.227, 10.254, 26.027], [4.162, 5.9, 30.188], [4.162, 7.354, 32.27], [6.238, 8.821, 32.263], [6.227, 10.279, 30.18]]}, "superlattice_after_relaxing": {"cell_A": [[8.323, 0.0, 0.0], [0.0, 11.77, 0.0], [0.0, 0.0, 33.313]], "symbols": ["In", "P", "In", "P", "In", "P", "In", "P", "In", "P", "In", "P", "In", "P", "In", "P", "In", "P", "In", "P", "In", "P", "In", "P", "In", "P", "In", "P", "In", "P", "In", "P", "In", "P", "In", "P", "In", "P", "In", "P", "In", "P", "In", "P", "In", "P", "In", "P", "In", "P", "In", "P", "In", "P", "In", "P", "In", "P", "In", "P", "In", "P", "In", "P", "Hg", "S", "Cd", "S", "Cd", "Se", "Cd", "S", "Hg", "S", "Hg", "S", "Cd", "S", "Cd", "S", "Hg", "S", "Cd", "S", "Cd", "S", "Cd", "S", "Cd", "S", "Cd", "S", "Cd", "S", "Cd", "S", "Hg", "S", "Cd", "S", "Cd", "Se", "Cd", "S", "Hg", "S", "Hg", "S", "Cd", "S", "Cd", "S", "Hg", "S", "Cd", "S", "Cd", "S", "Cd", "S", "Cd", "S", "Cd", "S", "Cd", "S", "Cd", "S"], "positions_A": [[0.0, -0.01, 1.155], [0.0, 1.582, 3.134], [2.082, 3.056, 3.12], [2.091, 4.497, 1.036], [0.0, 0.112, 5.215], [0.0, 1.582, 7.293], [2.081, 3.05, 7.293], [2.08, 4.515, 5.214], [-0.0, 0.104, 9.361], [-0.0, 1.58, 11.434], [2.081, 3.052, 11.453], [2.081, 4.523, 9.374], [0.0, 0.099, 13.501], [-0.001, 1.577, 15.559], [2.079, 3.011, 15.57], [2.084, 4.533, 13.534], [0.001, 5.914, 1.101], [0.001, 7.466, 3.119], [2.082, 8.939, 3.14], [2.088, 10.348, 1.041], [0.0, 5.989, 5.197], [0.0, 7.463, 7.277], [2.081, 8.933, 7.294], [2.079, 10.409, 5.222], [-0.0, 5.993, 9.354], [-0.0, 7.468, 11.429], [2.082, 8.936, 11.456], [2.081, 10.406, 9.375], [0.0, 5.997, 13.503], [0.0, 7.472, 15.564], [2.11, 8.878, 15.589], [2.083, 10.403, 13.546], [4.162, 0.02, 1.106], [4.162, 1.581, 3.113], [6.242, 3.056, 3.121], [6.233, 4.497, 1.038], [4.162, 0.108, 5.198], [4.162, 1.58, 7.279], [6.242, 3.05, 7.294], [6.244, 4.515, 5.214], [4.161, 0.107, 9.354], [4.161, 1.581, 11.43], [6.241, 3.052, 11.453], [6.242, 4.523, 9.374], [4.16, 0.103, 13.5], [4.161, 1.574, 15.567], [6.242, 3.01, 15.567], [6.238, 4.534, 13.534], [4.162, 5.934, 1.127], [4.162, 7.471, 3.144], [6.241, 8.938, 3.138], [6.236, 10.347, 1.037], [4.162, 5.983, 5.212], [4.161, 7.462, 7.288], [6.242, 8.934, 7.293], [6.244, 10.408, 5.22], [4.161, 5.993, 9.366], [4.161, 7.465, 11.443], [6.24, 8.936, 11.456], [6.241, 10.406, 9.375], [4.161, 6.016, 13.534], [4.161, 7.407, 15.647], [6.212, 8.877, 15.586], [6.239, 10.404, 13.546], [8.321, 11.84, 17.495], [8.322, 1.348, 19.764], [2.077, 2.803, 19.784], [2.07, 4.33, 17.714], [8.319, 11.58, 21.77], [0.0, 1.363, 23.9], [2.139, 2.887, 23.924], [2.093, 4.319, 21.829], [8.319, 5.972, 17.502], [8.303, 7.215, 19.785], [2.077, 8.675, 19.766], [2.082, 10.239, 17.707], [0.0, 5.756, 21.86], [8.321, 7.244, 23.925], [2.081, 8.701, 23.928], [2.097, 10.165, 21.852], [4.162, 0.087, 17.522], [4.161, 1.353, 19.796], [6.245, 2.804, 19.784], [6.248, 4.327, 17.712], [4.165, 11.643, 21.851], [4.162, 1.357, 23.921], [6.184, 2.885, 23.925], [6.231, 4.316, 21.83], [4.159, 5.84, 17.635], [4.181, 7.221, 19.768], [6.244, 8.699, 19.755], [6.241, 10.231, 17.71], [4.162, 5.789, 21.856], [4.162, 7.239, 23.942], [6.241, 8.707, 23.922], [6.225, 10.154, 21.833], [8.319, 11.62, 26.066], [8.323, 1.371, 28.13], [2.082, 2.828, 28.097], [2.104, 4.303, 26.029], [8.32, 11.586, 30.13], [0.001, 1.412, 32.25], [2.147, 2.984, 32.334], [2.092, 4.316, 30.165], [8.319, 5.767, 26.019], [8.308, 7.228, 28.135], [2.088, 8.688, 28.105], [2.094, 10.154, 26.015], [0.002, 5.755, 30.204], [8.323, 7.28, 32.272], [2.079, 8.81, 32.351], [2.096, 10.171, 30.195], [4.163, -0.097, 26.028], [4.162, 1.365, 28.138], [6.241, 2.829, 28.099], [6.214, 4.299, 26.029], [4.166, 11.645, 30.193], [4.163, 1.386, 32.274], [6.178, 2.984, 32.337], [6.233, 4.314, 30.168], [4.159, 5.796, 26.029], [4.181, 7.222, 28.123], [6.238, 8.7, 28.099], [6.227, 10.144, 26.021], [4.162, 5.78, 30.203], [4.163, 7.285, 32.284], [6.246, 8.814, 32.343], [6.228, 10.16, 30.173]]}, "run_times": ["r²SCAN+rVV10 relaxation of a strained layer in VASP, 2 runs (4 to 32 atoms): 53 to 1,253 s each on 16 vCPUs (AMD EPYC, Intel Xeon).", "r²SCAN and HSE06 levels of a strained layer in VASP, 2 runs (4 to 32 atoms): 90 to 1,941 s each on 16 vCPUs (AMD EPYC, Intel Xeon).", "r²SCAN levels of a strained layer, without and with spin–orbit coupling, in VASP, 2 runs (4 to 32 atoms): 52 to 1,271 s each on 16 vCPUs (Intel Xeon).", "r²SCAN relaxation of the superlattice in VASP (128 atoms): 3,798 s on 60 vCPUs (AMD EPYC)."]}